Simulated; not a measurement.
{"formula": "Sc2AuZn", "space_group": "P4/mmm", "property": "Mössbauer parameters", "of": {"nucleus": "197Au"}, "method": {"name": "r²SCAN", "program": "dft", "known_error": "Those of linear gold(I) were 11 to 38% too small, and those of square-planar gold(III) up to 1.9 mm/s off, most of all where the measured one is near zero."}, "notes": ["Spin–orbit coupling is left out, which can move the gradients at and beside Au. In our tests it moved some heavy elements' by next to nothing, and Bi's in Bi₂Se₃ by over half.", "The line was fitted to shifts from −1.47 to +2.45 mm/s, so one outside that range may be further off."], "values": {"sites": {"Au": {"isomer_shift_mm_per_s": null, "quadrupole_splitting_mm_per_s": -1.26, "Vzz_1e21_V_per_m2": -11.9, "asymmetry": 0, "Vzz_axis": "along c"}}}, "structure": {"cell": {"a": 3.377, "c": 6.611}, "sites": [["Sc", "2g", 0, 0, 0.2535], ["Au", "1c", 0.5, 0.5, 0], ["Zn", "1d", 0.5, 0.5, 0.5]], "relaxed_in": "r²SCAN", "starting_structure": "a calculated one from the Open Quantum Materials Database"}, "ground_state": {"method": "r²SCAN", "program": "dft", "energy_above_hull_meV_per_atom": 6, "magnetic_order": "none"}, "notes_on_the_results": {"notes": ["The parameters are for atoms at rest. Velocities are for the γ ray of 77.3 keV. The splitting has the sign of eQVzz, for the ground level's tabulated quadrupole moment Q of +547 mb (Stone, IAEA, INDC(NDS)-0833, 2021).", "At Au the isomer shift comes out as +5.72 mm/s.", "By Löwdin's projections in the DFT code, Au's d orbitals hold 9.59 electrons, and dxy + dx²−y² − (dxz + dyz)/2 − dz² is +0.01, with z along the axis of Vzz. These counts move charge from anions to cations, so they compare only between sites with like neighbours, and to about 0.03 electron. A positive imbalance makes Vzz more positive, but uneven p orbitals, which aren't counted, often outweigh it.", "The isomer shift is against a source in Pt, from the density at the nucleus by a straight line that is fitted to the measured shifts of 12 sites. It misses those by nearly a fifth of their range, so the shift isn't given as a value.", "The remaining notes are on the crystal's structure and ground state.", "The crystal lies 6 meV per atom above another structure of this formula, one from OQMD in space group P4/mmm too but with its atoms arranged differently."]}, "run_times": {"this_property": ["r²SCAN single point with electric field gradients (4 atoms, 13,750 k-points): 34 s on 4 vCPUs (AMD EPYC).", "r²SCAN single point with electric field gradients on a coarser k-mesh as a check (4 atoms, 5,202 k-points): 34 s on 4 vCPUs (Intel Xeon).", "r²SCAN single point (4 atoms, 2,744 k-points): 21 s on 4 vCPUs (AMD EPYC).", "Together these used 5.9 vCPU-minutes."]}}